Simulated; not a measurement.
{"formula": "CaV2O6", "space_group": "C2/m", "property": "relaxed structure and ground state", "method": {"name": "r²SCAN", "program": "ABINIT 10.8.3", "in_general": "The crystal is relaxed with density functional theory in ABINIT, a plane-wave PAW code, using r²SCAN, a meta-GGA functional, with spin. DFT starts from a learned potential's guess (PET-MAD or PET-OMat) where that lies near the starting structure, and from the starting structure too where the guess goes far. A few collinear magnetic orders are tried wherever a moment survives, and the relaxation keeps the starting symmetry unless such an order lowers it. All this is at 0 K, for perfectly ordered crystals, without zero-point energy, spin–orbit coupling, a Hubbard U or long-range dispersion forces. ABINIT's PAW files are the JTH set, which was made with PBE.", "caveats": ["With this program's PAW files, the formation energies of some oxides, nitrides and fluorides lay 0.04 to 0.07 eV per atom from another program's in tests."]}, "values": {"volume_Å3_per_atom": 14.22, "density_g_per_cm3": 3.09, "formation_energy_eV_per_atom": -2.782, "band_gap_eV": 3.13, "least_direct_gap_eV": 3.17, "magnetic_order": "none"}, "structure": {"cell": {"a": 10.126, "b": 3.641, "c": 7.143, "beta": 103.56}, "sites": [["Ca", "2a", 0, 0, 0], ["V", "4i", 0.2359, 0, 0.6711], ["O", "4i", 0.0893, 0, 0.7289], ["O", "4i", 0.2469, 0, 0.3968], ["O", "4i", 0.3603, 0, 0.8741]], "relaxed_in": "r²SCAN", "starting_structure": "a calculated one from the Materials Project", "before_relaxation": {"space_group": "C2/m", "cell": {"a": 10.053, "b": 3.643, "c": 7.138, "beta": 104.05}, "sites": [["Ca", "2a", 0, 0, 0], ["V", "4i", 0.2327, 0, 0.6695], ["O", "4i", 0.0832, 0, 0.723], ["O", "4i", 0.2498, 0, 0.3978], ["O", "4i", 0.3567, 0, 0.8769]]}}, "notes_on_the_results": {"notes": ["Relaxed CaV₂O₆: space group C2/m, 9 atoms in the primitive cell, 14.22 Å³ per atom, 3.09 g/cm³", "Neighbours: Ca has 6 O (2 at 2.32 and 4 at 2.35 Å) [CaO₆ octahedron, angles 79 to 101°]. V has 5 O (2 at 1.63 to 1.68 and 3 at 1.90 to 1.99 Å, the nearest two 109° apart). O1 has 1 V at 1.63 Å and 1 Ca at 2.32 Å. O2 has 3 V (2 at 1.90 and 1 at 1.99 Å). O3 has 1 V at 1.68 Å and 2 Ca at 2.35 Å. The shortest V–V distance is 3.11 Å, Ca–V 3.61 Å and Ca–Ca 3.64 Å.", "DFT ends in this structure both from the starting structure and from a learned potential's guess.", "Formation energy: −2.782 eV per atom, from fcc Ca (space group Fm-3m), bcc V (space group Im-3m) and O₂ molecules.", "Magnetism: no moments survive from a start with parallel spins.", "Band gap (r²SCAN): 3.13 eV, indirect, from the zone-boundary point k = (1, 0, 0) to the zone-boundary point k = (0.5, 0.5, 0). The least direct gap is 3.17 eV, at the zone-boundary point k = (1, 0, 0). Here k is in the reciprocal axes of the conventional cell."]}, "run_times": {"this_calculation": ["ABINIT, r²SCAN single point, 3 runs (9 atoms): from 97 s (45 k-points, spin-polarised, light settings) to 3.0 min (192 k-points) on 16 vCPUs, summing to 7.5 min.", "The learned potential PET-OMat, finite-difference Hessian to precondition DFT's relaxation, 3 runs (9 atoms): 8 to 9 s each on 4 vCPUs, summing to 26 s.", "ABINIT, r²SCAN relaxation, 3 runs (9 atoms): from 4.9 min (30 k-points, 5 steps) to 19 min (36 k-points, 8 steps) on 16 vCPUs, summing to 29 min.", "ABINIT, r²SCAN single point with band energies (9 atoms, 100 k-points, bands at 177 k-points): 2.9 min on 16 vCPUs (Intel Xeon).", "Together these used 11 vCPU-hours."]}}